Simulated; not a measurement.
{"formula": "Hf2Cu", "space_group": "I4/mmm", "property": "relaxed structure and ground state", "method": {"name": "PBEsol", "program": "VASP 6.6.1", "in_general": "The crystal is relaxed with density functional theory in VASP, a plane-wave PAW code, using PBEsol, a GGA functional, with spin. DFT starts from a learned potential's guess (PET-MAD or PET-OMat) where that lies near the starting structure, and from the starting structure too where the guess goes far. A few collinear magnetic orders are tried wherever a moment survives, and the relaxation keeps the starting symmetry unless such an order lowers it. All this is at 0 K, for perfectly ordered crystals, without zero-point energy, spin–orbit coupling, a Hubbard U or long-range dispersion forces. VASP gives the energies, forces and stresses, and our own optimiser moves the atoms and the cell, with the stress corrected for the finite cutoff."}, "values": {"volume_Å3_per_atom": 18.05, "density_g_per_cm3": 12.89, "formation_energy_eV_per_atom": -0.16, "band_gap_eV": 0.0, "magnetic_order": "none"}, "structure": {"cell": {"a": 3.137, "c": 11.003}, "sites": [["Hf", "4e", 0, 0, 0.3441], ["Cu", "2a", 0, 0, 0]], "relaxed_in": "PBEsol", "starting_structure": "a measured one from the Crystallography Open Database", "before_relaxation": {"space_group": "I4/mmm", "cell": {"a": 3.17, "c": 11.133}, "sites": [["Hf", "4e", 0, 0, 0.34], ["Cu", "2a", 0, 0, 0]]}}, "measured": ["Measured at an unlisted temperature: a = 3.170 Å and c = 11.133 Å (Transactions of the Metallurgical Society of AIME 224, 195, 1962; COD 1524980). The relaxed volume is 3.2% smaller. In the measured cell, the relaxed fractional coordinates put every atom within 0.05 Å of its measured place."], "notes_on_the_results": {"notes": ["Relaxed Hf₂Cu: space group I4/mmm, 3 atoms in the primitive cell, 18.05 Å³ per atom, 12.89 g/cm³", "Neighbours: Hf has 4 Cu at 2.80 Å and 9 Hf (4 at 3.04, 4 at 3.14 and 1 at 3.43 Å). Cu has 8 Hf at 2.80 Å and 4 Cu at 3.14 Å [distorted cuboctahedron].", "Formation energy: −0.160 eV per atom, from hcp Hf (space group P6_3/mmc) and fcc Cu (space group Fm-3m).", "Magnetism: no moments. No lower state came from starting with parallel spins.", "Band gap (PBEsol): none, so it is a metal. The density of states at the Fermi level, averaged over about 0.1 eV, is 0.46 per eV per atom."]}, "run_times": {"this_calculation": ["VASP, PBEsol single point, 3 runs (3 atoms, light settings): from 12 s (400 k-points) to 19 s (400 k-points, spin-polarised) on 16 vCPUs, summing to 47 s.", "The learned potential PET-OMat, finite-difference Hessian to precondition DFT's relaxation, 2 runs (3 atoms): 12 to 16 s each on 4 vCPUs (Intel Xeon).", "VASP, PBEsol relaxation, 2 runs (3 atoms, 3 steps): 27 s (400 k-points) and 60 s (2,304 k-points) on 16 vCPUs (Intel Xeon).", "VASP, PBEsol single point with band energies (3 atoms, 800 k-points, bands at 184 k-points): 19 s on 16 vCPUs (Intel Xeon).", "Together these used 43 vCPU-minutes."]}}